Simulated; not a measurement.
{"formula": "Ti4AuC2P", "space_group": "P-6m2", "property": "plasma frequency and Fermi velocity", "method": {"name": "r²SCAN", "program": "The DFT code and BoltzTraP2 26.3.1", "known_error": "In our tests on 28 metals, its plasma frequencies missed the measured ones by 13% in the median and were mostly too high, most of all in the magnets Fe and FeSn, at 1.7 and 2.6 times the measured."}, "notes": ["BoltzTraP2 interpolated the bands from 425 irreducible k-points. The sums over the Fermi surface are at 300 K, without spin–orbit coupling. The plasma frequency is Drude's, unscreened. All electrons are taken to have one mean free path λ, which isn't calculated. Correlations that make electrons heavier are left out."], "structure": {"cell": {"a": 3.131, "c": 12.476}, "sites": [["Ti", "2g", 0, 0, 0.3621], ["Ti", "2h", "1/3", "2/3", 0.1757], ["Au", "1a", 0, 0, 0], ["C", "2i", "2/3", "1/3", 0.2666], ["P", "1d", "1/3", "2/3", 0.5]], "relaxed_in": "r²SCAN", "starting_structure": "a calculated one from the Open Quantum Materials Database"}, "values": {"plasma_frequency_eV": 3.24, "rms_fermi_velocity_1e5_m_per_s": 2.85, "resistivity_times_mean_free_path_1e-16_ohm_m2": 14.5, "lowest_plasma_frequency_eV": 1.74, "highest_plasma_frequency_eV": 3.77, "resistivity_times_mean_free_path_along_best_axis_1e-16_ohm_m2": 11.0, "resistivity_times_mean_free_path_along_worst_axis_1e-16_ohm_m2": 40.0}, "ground_state": {"method": "r²SCAN", "program": "dft", "energy_above_hull_meV_per_atom": 77, "magnetic_order": "none"}, "notes_on_the_results": {"notes": ["The plasma frequency is 3.77 eV in the ab plane and 1.74 along c, with a root mean square of 3.24. On their own k-mesh, these sums have 0.66 states per eV and atom at the Fermi level.", "The resistivity times λ is 11.0 × 10⁻¹⁶ Ω m² in the ab plane and 40.0 along c, with a harmonic mean of 14.5."]}, "run_times": {"this_property": ["r²SCAN single point with band energies, 2 runs (8 atoms, 676 k-points): 20 s (bands at 81 k-points) and 24 s (bands at 192 k-points) on 4 vCPUs (AMD EPYC).", "r²SCAN single point with band energies, 3 runs (8 atoms, 676 k-points): from 11 s to 14 s (both of those: bands at 320 k-points) on 16 vCPUs (AMD EPYC), summing to 38 s.", "BoltzTraP2, band interpolation and Boltzmann transport, 3 runs (8 atoms, 6 bands): from 5 s (81 irreducible k-points) to 7 s (425 irreducible k-points) on 4 vCPUs (AMD EPYC), summing to 18 s.", "Together these used 14 vCPU-minutes."]}}